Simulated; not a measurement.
{"formula": "CaCeGeO5", "space_group": "C2/c", "property": "pair of antisites", "of": {"defect": "two of Ca, Ce and Ge on each other's sites", "charge": 0}, "method": {"name": "r²SCAN supercell, relaxed in a fixed cell", "program": "dft", "known_error": "It wasn't checked against measurement; in our tests larger cells changed it by up to 0.52 eV, and may change it by more where the two atoms aren't neighbours or leave their sites."}, "notes": ["Only the neutral defect was calculated, though in a crystal with a gap a charged one may cost less.", "The remaining notes are on the crystal's structure and ground state.", "The gap in r²SCAN is typically 20 to 30% too narrow, by our tests."], "caution": "Some of these results are doubtful; see the notes after them.", "values": {"energy_to_exchange_two_nearby_atoms_eV": null}, "structure": {"cell": {"a": 6.909, "b": 9.438, "c": 7.694, "beta": 110.45}, "sites": [["Ca", "4e", 0, 0.3422, 0.25], ["Ce", "4a", 0, 0, 0], ["Ge", "4e", 0, 0.6785, 0.25], ["O", "4e", 0, 0.0999, 0.25], ["O", "8f", 0.1324, 0.2104, 0.6453], ["O", "8f", 0.1595, 0.4391, 0.9165]], "relaxed_in": "r²SCAN", "starting_structure": "a calculated one from the Alexandria database"}, "ground_state": {"method": "r²SCAN", "program": "dft", "energy_above_hull_meV_per_atom": 103, "magnetic_order": "none"}, "notes_on_the_results": {"notes": ["Those differ slightly, which adds to the error of any difference between the runs, and can by itself fail a check.", "Its energy isn't settled. Of the 20 atoms over 5.0 Å away, it moves 1 by more than the 0.5 Å that is allowed. The largest such move is Ca's 0.50 Å, so the supercell may be too small for it, or the crystal unstable. The crystal itself has a lower form, into which the defect lets it relax. With both atoms back on their own sites, the supercell of 80 atoms relaxes to 14 meV per atom under the crystal, or 1.09 eV in all. There Ca has moved furthest, by 0.51 Å, and to within 0.1 Å the space group is P-1. In a supercell of 80 atoms that repeats every 10.6 Å, the calculation gave 0.96 eV for the exchange of Ca–Ce (3.76 Å). The swap is set against the supercell relaxed without it, which lies 1.09 eV under the undistorted crystal. A lone swap's energy in this crystal may be very different, so nothing here counts as a value. A learned potential (PET-OMat) finds the crystal itself ready to distort, as DFT does, so DFT started from the undistorted crystal. Other minima weren't looked for, and one may be lower."]}, "run_times": {"this_property": ["The learned potential PET-OMat, relaxations of a supercell with an antisite pair (80 atoms, 5 defect positions): 90 s on 16 vCPUs (AMD EPYC).", "r²SCAN relaxation in a fixed cell, 6 runs (80 atoms, 8 k-points): from 43 s (8 steps) to 2.4 min (14 steps) on 16 vCPUs, summing to 7.0 min.", "r²SCAN single point, 12 runs (80 atoms): from 32 s to 71 s (both of those: 8 k-points, spin-polarised) on 16 vCPUs, summing to 8.8 min.", "r²SCAN single point, 2 runs (16 atoms): 22 s (40 k-points) and 35 s (90 k-points) on 4 vCPUs (Intel Xeon).", "r²SCAN single point, 4 runs (80 atoms, 8 k-points, spin-polarised): 8.8 to 29 min each on 16 vCPUs, summing to 71 min.", "Together these used 24 vCPU-hours.", "Its runs, timed or not, include those on the perfect crystal."]}}